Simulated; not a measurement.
{"property": "energy of a planar fault", "host": "Os", "host_structure": "hcp", "fault": "I3 (T2) stacking fault on (0 0 0 1)", "series": ["The I3 (T2) stacking fault on (0 0 0 1) in hcp crystals", "Planar faults in hcp Os"], "definition": "The energy is the excess over the perfect crystal, for each unit of the fault's area.", "method": "r²SCAN, with plane waves and PAW, in a periodic cell of 12 atoms with no vacuum, and one fault in its 26 Å. The stacking defines the structure, so none was searched for. The atoms and the cell relaxed along the normal, keeping the threefold symmetry. The plane waves faded out smoothly about a cutoff of 540 eV, with Gaussian smearing of 0.2 eV, and energies are taken to zero width. It was relaxed on 22×22×3 k-points, and its energy is on 41×41×5. The DFT code's search for lower electronic states ran on each final structure, and included magnetic ones. PBEsol, RPBE and LDA repeated it as single points on r²SCAN's structures, at 330, 330 and 330 eV. The structures were scaled by 0.997 for PBEsol, 1.010 for RPBE and 0.992 for LDA, which brings the pure host to that functional's own volume. There is no spin–orbit coupling, and no vibration or temperature. Neighbours are listed out to 3.26 Å, or to 1.22 times the nearest one's distance if that is more.", "known_errors": "Against measured intrinsic faults in eight fcc metals, three of them from compilations, the median error was 7% (11 mJ/m²) in r²SCAN, 9% in PBEsol and 21% in RPBE. Other stackings weren't checked, nor any hcp metal but Co. Cells half as long again moved 14 faults' energies by 1.2 mJ/m² (0.5%) on average, and at most by 9 (2.5%). A metal's expansion is an estimate, corrected by the finer mesh's stress and a guessed stiffness, and can differ by 0.05 Å from its relaxed structure's.", "fault_energy_mJ_per_m2": {"r2SCAN": 996, "PBEsol": 954, "RPBE": 879, "LDA": 974}, "agreement": "The methods agree on the sign. They span 117, or 12% of their mean size.", "at_the_fault_r2SCAN": {"energy_for_each_cell_of_the_plane_meV": 403.6, "area_of_that_cell_ang2": 6.49, "on_the_coarser_mesh_mJ_per_m2": 998, "expansion_along_the_normal_ang": 0.08, "before_relaxing_mJ_per_m2": 1099, "layers_by_cubic_or_hexagonal_stacking": "hhhhhchchhhh", "nearest_inequivalent_atoms": [{"element": "Os", "height_ang": -4.38, "stacking": "hexagonal", "neighbours_ang": "3 Os at 2.654, 3 Os at 2.721, 6 Os at 2.738", "bader_charge_e": -0.01}, {"element": "Os", "height_ang": -2.17, "stacking": "cubic", "neighbours_ang": "3 Os at 2.682, 3 Os at 2.721, 6 Os at 2.738", "bader_charge_e": -0.01}, {"element": "Os", "height_ang": 0.0, "stacking": "hexagonal", "neighbours_ang": "6 Os at 2.682, 6 Os at 2.738", "bader_charge_e": 0.01}]}, "perfect_crystal_r2SCAN": {"space_group": "P6_3/mmc (194)", "unstrained_cell_to_which_the_indices_refer": {"a_ang": 2.738, "b_ang": 2.738, "c_ang": 4.318, "alpha": 90.0, "beta": 90.0, "gamma": 120.0}, "bulk_modulus_at_fixed_shape_and_sites_GPa": 427, "atoms": [{"element": "Os", "neighbours_ang": "6 Os at 2.676, 6 Os at 2.738", "bader_charge_e": 0.0}]}, "structure_r2SCAN": {"space_group": "P-6m2 (187)", "cell_ang": [[2.738, 0.0, 0.0], [1.369, 2.371, 0.0], [0.0, 0.0, 25.99]], "atoms_ang": ["Os 0.000 0.000 -0.039", "Os 1.369 0.790 2.113", "Os 0.000 0.000 4.285", "Os 1.369 0.790 6.443", "Os 0.000 0.000 8.575", "Os 1.369 0.790 10.789", "Os 2.738 1.581 12.956", "Os 1.369 0.790 15.123", "Os 0.000 0.000 17.338", "Os 1.369 0.790 19.470", "Os 0.000 0.000 21.627", "Os 1.369 0.790 23.800"]}, "run_times": ["r²SCAN relaxation of the perfect crystal, in the DFT code (2 atoms): 24 s on 8 vCPUs (AMD EPYC).", "r²SCAN relaxation of a fault, with single points of it and of the perfect crystal, in the DFT code (12 atoms): 783 s on 16 vCPUs (Intel Xeon).", "PBEsol search for the perfect crystal's volume, in the DFT code (2 atoms): 12 s on 8 vCPUs (AMD EPYC).", "PBEsol single points on r²SCAN's structures, in the DFT code (12 atoms): 77 s on 16 vCPUs (AMD EPYC).", "RPBE search for the perfect crystal's volume, in the DFT code (2 atoms): 15 s on 8 vCPUs (AMD EPYC).", "RPBE single points on r²SCAN's structures, in the DFT code (12 atoms): 110 s on 16 vCPUs (AMD EPYC 9755).", "LDA search for the perfect crystal's volume, in the DFT code (2 atoms): 12 s on 8 vCPUs (AMD EPYC).", "LDA single points on r²SCAN's structures, in the DFT code (12 atoms): 97 s on 16 vCPUs (Intel Xeon 6975P-C)."]}